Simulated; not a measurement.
{"material": "amorphous P₀.₆Hf₀.₄O₁.₆₇N₀.₄₂ on GaN", "family": "amorphous insulators on GaN and silicon carbide", "design": {"channel": "GaN", "host": "P", "guest": "Hf", "share": 0.4, "nitrogen": 0.2}, "what": "one cell of amorphous P₀.₆Hf₀.₄O₁.₆₇N₀.₄₂", "formula": "Hf14N15O58P21", "method": "Quenched from the melt with the learned potential PET-MAD, which also gave the vibrations, and relaxed with its cell in r²SCAN (our DFT code). The gap with vibrations is from one snapshot, so its difference from the gap at rest is noisy. A gap is at Γ. It passes over one filled level for every 20 anions, and up to as many empty ones that are spread over fewer than ten atoms. The optical permittivity is from r²SCAN in VASP.", "check_against_measurements": {"summary": "Barriers for holes were compared with 18 photoemission values from three groups, mostly of simple oxides on GaN. A change of insulator within one group's values was 0.63 eV off, against 1.03 eV for predicting no change, but among the metal oxides alone it was hardly better than predicting no change. Barriers for electrons failed the same check (1.6 eV off, no better than no change), and oxynitrides, the interface's own dipole and the other properties are unchecked.", "properties": {"barrier for holes": {"bar": "missed, with an error in a change of 0.63 eV, where 0.5 was allowed and predicting no change gives 1.03", "least_change_taken_as_resolved": "0.65 eV"}}, "failed": {"barrier for electrons": "an error in a change of 1.63 eV, against a bar of 0.50 and 1.60 for predicting no change"}}, "known_limit": "Against 12 measured cases on GaN and SiC, ten of this method's conduction edges were within about 0.8 eV, as often high as low. MgO's was about 3 eV too low, and that of an oxide of Al and Ti 1.5 eV too high. So a change in the barrier for electrons between insulators was no better than predicting none.", "caveats": ["By our own rule, a cell is partly crystallised if its cations' strongest Bragg peak is over half a perfect crystal's. Glassy ones have 0.15 to 0.4 of it, and some lie between.", "The hybrid's gaps of these glasses can miss those of real films by about 2 eV either way. Silica's is 9.9 eV against a measured 8.9 (Afanas'ev and Stesmans, 2000), and MgO's barriers on GaN are 2.3 eV for holes and 0.1 for electrons, against a measured 1.2 and 2.8 (Supardan and colleagues, 2019)."], "quench_ps": 14.7, "partly_crystallised": false, "density_g_cm3": 4.584, "optical_permittivity_zz": 2.933, "gap_ev": {"r2scan": 4.546, "hse06": 5.604, "dielectric_dependent_pbe0": 7.226, "dielectric_dependent_pbe0_with_vibrations": 6.81}, "cations": {"Hf": {"anions_around": 5.929, "median_bond_angstrom": 2.11}, "P": {"anions_around": 4.0, "median_bond_angstrom": 1.563}}, "largest_force_left_ev_angstrom": 0.06, "structure_from_learned_potential": {"lattice_angstrom": [[11.554, 0.0, 0.0], [0.0, 11.554, 0.0], [0.0, 0.0, 11.554]], "sites_fractional": [["N", 0.7885, 0.6349, 0.6588], ["O", 0.8488, 0.7901, 0.5098], ["Hf", 0.2628, 0.6646, 0.9187], ["O", 0.5898, 0.4086, 0.5725], ["O", 0.1989, 0.0396, 0.9902], ["O", 0.4499, 0.8597, 0.1307], ["O", 0.0821, 0.5757, 0.6531], ["O", 0.3008, 0.2673, 0.8821], ["N", 0.1504, 0.8629, 0.1263], ["P", 0.4507, 0.3846, 0.5762], ["N", 0.7829, 0.5287, 0.1291], ["P", 0.0225, 0.3471, 0.0484], ["O", 0.0107, 0.4088, 0.497], ["O", 0.8515, 0.5965, 0.8731], ["O", 0.5253, 0.4055, 0.8603], ["O", 0.7417, 0.684, 0.282], ["O", 0.043, 0.8436, 0.3692], ["O", 0.6464, 0.6308, 0.8358], ["P", 0.6673, 0.2981, 0.5278], ["O", 0.2474, 0.5119, 0.8601], ["O", 0.4919, 0.8889, 0.398], ["O", 0.9405, 0.2175, 0.5411], ["P", 0.544, 0.7158, 0.8296], ["P", 0.4534, 0.5487, 0.1408], ["P", 0.1646, 0.9982, 0.1132], ["Hf", 0.3413, 0.1124, 0.9192], ["N", 0.2298, 0.1828, 0.6143], ["O", 0.7356, 0.4487, 0.7634], ["O", 0.7882, 0.3695, 0.5119], ["N", 0.5668, 0.6288, 0.1524], ["P", 0.6119, 0.0389, 0.918], ["P", 0.0981, 0.7056, 0.6697], ["P", 0.3661, 0.1305, 0.2048], ["Hf", 0.1059, 0.5569, 0.4706], ["Hf", 0.8636, 0.9748, 0.0644], ["O", 0.4876, 0.4227, 0.113], ["O", 0.3997, 0.1533, 0.0801], ["O", 0.2431, 0.9044, 0.4226], ["O", 0.658, 0.4768, 0.2959], ["Hf", 0.555, 0.0421, 0.4396], ["N", 0.2591, 0.0371, 0.2085], ["N", 0.1336, 0.7438, 0.5412], ["P", 0.0511, 0.7813, 0.0836], ["Hf", 0.898, 0.7438, 0.3411], ["O", 0.3155, 0.7176, 0.2926], ["O", 0.3784, 0.0804, 0.7501], ["O", 0.6299, 0.9525, 0.5824], ["Hf", 0.0968, 0.1337, 0.5247], ["Hf", 0.0102, 0.19, 0.2531], ["O", 0.9607, 0.6071, 0.4023], ["P", 0.3597, 0.1568, 0.6402], ["O", 0.3671, 0.6054, 0.0551], ["N", 0.3972, 0.5175, 0.2692], ["Hf", 0.3664, 0.4037, 0.8068], ["O", 0.8474, 0.9056, 0.2381], ["O", 0.9089, 0.0981, 0.9456], ["O", 0.7831, 0.8534, 0.7048], ["O", 0.9707, 0.7634, 0.6955], ["P", 0.2958, 0.5906, 0.3299], ["P", 0.6585, 0.913, 0.7014], ["O", 0.1698, 0.5546, 0.2985], ["O", 0.7215, 0.0169, 0.375], ["O", 0.6995, 0.001, 0.0131], ["N", 0.893, 0.2906, 0.077], ["O", 0.9388, 0.0598, 0.3677], ["O", 0.0228, 0.4766, 0.0362], ["P", 0.1268, 0.8639, 0.4698], ["Hf", 0.9067, 0.609, 0.037], ["N", 0.663, 0.0028, 0.7976], ["O", 0.0202, 0.2867, 0.9214], ["O", 0.2885, 0.5769, 0.462], ["O", 0.127, 0.1903, 0.3691], ["O", 0.0817, 0.9615, 0.5494], ["P", 0.8481, 0.7537, 0.635], ["O", 0.8278, 0.1066, 0.1974], ["Hf", 0.7677, 0.3548, 0.209], ["Hf", 0.3644, 0.8828, 0.2934], ["O", 0.1052, 0.6836, 0.0058], ["Hf", 0.6382, 0.2997, 0.7968], ["N", 0.4864, 0.9868, 0.9473], ["P", 0.7621, 0.5743, 0.7766], ["O", 0.7998, 0.2687, 0.8708], ["O", 0.4135, 0.3687, 0.4534], ["N", 0.6103, 0.2351, 0.4251], ["O", 0.5524, 0.779, 0.9497], ["P", 0.9125, 0.3257, 0.4678], ["O", 0.3385, 0.8288, 0.9462], ["O", 0.1715, 0.7382, 0.773], ["P", 0.8941, 0.2277, 0.9477], ["O", 0.0394, 0.0516, 0.1334], ["O", 0.6282, 0.2726, 0.1962], ["O", 0.9906, 0.7005, 0.1801], ["N", 0.8966, 0.3079, 0.3308], ["O", 0.1081, 0.2972, 0.1325], ["O", 0.4572, 0.0607, 0.2758], ["N", 0.4377, 0.2765, 0.6686], ["Hf", 0.4971, 0.3528, 0.2867], ["O", 0.4253, 0.0938, 0.5409], ["O", 0.3562, 0.2475, 0.2647], ["P", 0.6805, 0.5868, 0.213], ["O", 0.6869, 0.2303, 0.6411], ["O", 0.5705, 0.8049, 0.7301], ["N", 0.9336, 0.8208, 0.0178], ["P", 0.8292, 0.0235, 0.3044], ["O", 0.4298, 0.66, 0.8138], ["O", 0.3971, 0.4828, 0.6448], ["P", 0.4516, 0.8649, 0.0014], ["O", 0.5887, 0.1704, 0.9106]]}, "structure_after_r2scan": {"lattice_angstrom": [[11.027, -0.235, -0.094], [-0.235, 12.114, 0.259], [-0.094, 0.259, 11.636]], "sites_fractional": [["N", 0.7719, 0.6446, 0.6677], ["O", 0.8337, 0.7826, 0.5027], ["Hf", 0.2547, 0.6553, 0.9157], ["O", 0.5918, 0.4028, 0.5702], ["O", 0.21, 0.0331, 0.993], ["O", 0.4668, 0.8574, 0.132], ["O", 0.0667, 0.5785, 0.6467], ["O", 0.2817, 0.2557, 0.8773], ["N", 0.1523, 0.8629, 0.134], ["P", 0.4458, 0.3742, 0.5751], ["N", 0.788, 0.5255, 0.133], ["P", 0.0315, 0.3531, 0.0495], ["O", 0.0245, 0.4106, 0.4882], ["O", 0.8543, 0.595, 0.8779], ["O", 0.5059, 0.3924, 0.8617], ["O", 0.7305, 0.6745, 0.2738], ["O", 0.0378, 0.8419, 0.3683], ["O", 0.641, 0.6337, 0.8487], ["P", 0.6722, 0.2992, 0.5288], ["O", 0.2399, 0.5068, 0.8602], ["O", 0.5034, 0.8979, 0.4082], ["O", 0.9477, 0.2199, 0.5371], ["P", 0.5429, 0.7207, 0.8371], ["P", 0.4387, 0.5353, 0.1381], ["P", 0.173, 0.9931, 0.1163], ["Hf", 0.3511, 0.1158, 0.918], ["N", 0.221, 0.179, 0.6122], ["O", 0.7203, 0.4592, 0.7715], ["O", 0.7982, 0.3699, 0.5042], ["N", 0.5618, 0.6099, 0.1366], ["P", 0.6099, 0.0347, 0.9152], ["P", 0.0944, 0.7013, 0.6622], ["P", 0.3864, 0.1214, 0.2019], ["Hf", 0.1028, 0.5653, 0.4675], ["Hf", 0.8661, 0.9947, 0.0691], ["O", 0.4628, 0.414, 0.1156], ["O", 0.4195, 0.1497, 0.0777], ["O", 0.2529, 0.8928, 0.4122], ["O", 0.6535, 0.4708, 0.2943], ["Hf", 0.5573, 0.0493, 0.4475], ["N", 0.2776, 0.0261, 0.208], ["N", 0.1386, 0.7417, 0.537], ["P", 0.0421, 0.7985, 0.0751], ["Hf", 0.8866, 0.7454, 0.3362], ["O", 0.3519, 0.7147, 0.3015], ["O", 0.3702, 0.078, 0.7506], ["O", 0.623, 0.9701, 0.6004], ["Hf", 0.0916, 0.1205, 0.5167], ["Hf", 0.0213, 0.1918, 0.2503], ["O", 0.9513, 0.6131, 0.3957], ["P", 0.3557, 0.1523, 0.6404], ["O", 0.3461, 0.5912, 0.0565], ["N", 0.3871, 0.5112, 0.2694], ["Hf", 0.3419, 0.3933, 0.8025], ["O", 0.8387, 0.9153, 0.2452], ["O", 0.9111, 0.1224, 0.953], ["O", 0.789, 0.8595, 0.6918], ["O", 0.9703, 0.7635, 0.685], ["P", 0.3029, 0.5961, 0.3305], ["P", 0.6642, 0.9159, 0.7104], ["O", 0.1663, 0.5865, 0.2955], ["O", 0.7307, 0.0256, 0.3899], ["O", 0.6917, 0.0275, 0.0235], ["N", 0.8937, 0.3008, 0.0804], ["O", 0.9555, 0.0566, 0.3706], ["O", 0.0421, 0.4781, 0.0443], ["P", 0.1317, 0.8592, 0.4651], ["Hf", 0.9209, 0.5968, 0.0396], ["N", 0.6847, 0.9858, 0.8163], ["O", 0.0185, 0.3084, 0.921], ["O", 0.2928, 0.5701, 0.4607], ["O", 0.1406, 0.1881, 0.3683], ["O", 0.0954, 0.9518, 0.5426], ["P", 0.8383, 0.7556, 0.6304], ["O", 0.8362, 0.1112, 0.2067], ["Hf", 0.7689, 0.3574, 0.2143], ["Hf", 0.3815, 0.8789, 0.292], ["O", 0.0897, 0.7009, 0.0003], ["Hf", 0.6234, 0.3039, 0.79], ["N", 0.4792, 0.9748, 0.9399], ["P", 0.7535, 0.5787, 0.785], ["O", 0.7854, 0.2782, 0.8787], ["O", 0.4031, 0.3597, 0.4539], ["N", 0.6111, 0.2385, 0.4282], ["O", 0.5562, 0.7801, 0.9534], ["P", 0.9245, 0.3247, 0.4622], ["O", 0.3315, 0.8099, 0.9615], ["O", 0.1711, 0.7257, 0.7672], ["P", 0.8889, 0.2437, 0.9527], ["O", 0.0505, 0.0538, 0.139], ["O", 0.6223, 0.278, 0.1981], ["O", 0.9656, 0.7154, 0.1643], ["N", 0.9092, 0.3041, 0.3276], ["O", 0.1221, 0.2982, 0.1285], ["O", 0.4844, 0.0605, 0.2739], ["N", 0.4394, 0.2687, 0.6695], ["Hf", 0.4881, 0.3507, 0.2892], ["O", 0.4195, 0.0959, 0.5417], ["O", 0.3632, 0.2279, 0.2617], ["P", 0.6775, 0.5765, 0.2071], ["O", 0.6964, 0.2387, 0.6453], ["O", 0.5735, 0.807, 0.7361], ["N", 0.9401, 0.8652, 0.0098], ["P", 0.8352, 0.0251, 0.3112], ["O", 0.4208, 0.6685, 0.8179], ["O", 0.3894, 0.4647, 0.6403], ["P", 0.4513, 0.8579, 0.0036], ["O", 0.5698, 0.1559, 0.8835]]}, "run_times": ["r²SCAN and HSE06 on the channel's crystal in our DFT code (4 atoms): 11 s on 16 vCPUs (Intel Xeon).", "melt, quench and vibrations of the glass with PET-MAD, 6 runs (108 atoms): 2,049 to 2,199 s each on 4 vCPUs (AMD EPYC).", "r²SCAN relaxation of the glass in our DFT code, 5 runs (108 atoms): 284 to 940 s each on 16 vCPUs (Intel Xeon).", "levels of the glass in our DFT code, once with HSE06 and twice with dielectric-dependent PBE0, 5 runs (108 atoms): 391 to 708 s each on 16 vCPUs (AMD EPYC, Intel Xeon).", "r²SCAN relaxation of the glass in our DFT code, with no result: 1,705 s on 16 vCPUs (Intel Xeon).", "melt and quench of the insulator on the channel with PET-MAD, 10 runs (290 atoms): 586 to 1,503 s each on 16 vCPUs (AMD EPYC, Intel Xeon).", "r²SCAN relaxation of the stack in our DFT code, 10 runs (380 atoms): 399 to 1,346 s each on 16 vCPUs (AMD EPYC, Intel Xeon)."]}